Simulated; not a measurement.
{"series": "B as an interstitial at the interfaces of NiSi (MnP type)", "what_changes": "the other material or the faces that meet", "about": "These values are gathered from the members' own records, and the series may have further members that aren't given here. A pair of members is compared in the methods that have both. The methods disagree on it if two put it in opposite orders, each by more than any stated margin, and it's otherwise too close to tell if one is within that margin. Signs are counted likewise. A percentage is null where the mean size is within the margin. Agreement between methods doesn't show that they're right.", "quantities": [{"quantity": "segregation energy, in eV: the guest's lowest form at the interface less its lowest in the bulk, so negative where it's bound", "methods_and_checks": [{"for": ["coincidence interface of Pnma NiSi(010) with two sheets of graphene"], "about": "r²SCAN+rVV10 relaxations, from a learned potential's search, with the other methods as single points on those structures, scaled to their own lattices. They're at 0 K, with one guest in a small periodic cell. A guest is kept to its named sort of site, in the bulk too, though it may prefer another. In our tests on 6 cases at interfaces, twice the area moved the lowest segregation energy by 0.04 eV on average (8% of the mean size, and at most 0.11 eV), and the change in the work of separation by 0.07 eV on average (8% of the mean size, and at most 0.18 eV). Harder searches on other potentials found a form over 0.05 eV lower, in the bulk or at the interface, in none of 20 random cases, and on the faces in 4 of 20. None of those tests had a compound wire or SiO2. An added guest in a conducting compound has many forms. Too few measurements could be compared to pass or fail our segregation energies at interfaces. Against the only one, a loosely measured enthalpy at Al's interface with Al₂O₃, r²SCAN bound the guest too weakly, by 57% of the measured size."}, {"for": ["coincidence interface of Pnma NiSi(010) with Ta-terminated WC-type TaN(0001)"], "about": "r²SCAN relaxations, from a learned potential's search, with the other methods as single points on those structures, scaled to their own lattices. They're at 0 K, with one guest in a small periodic cell. A guest is kept to its named sort of site, in the bulk too, though it may prefer another. In our tests on 6 cases at interfaces, twice the area moved the lowest segregation energy by 0.04 eV on average (8% of the mean size, and at most 0.11 eV), and the change in the work of separation by 0.07 eV on average (8% of the mean size, and at most 0.18 eV). Harder searches on other potentials found a form over 0.05 eV lower, in the bulk or at the interface, in none of 20 random cases, and on the faces in 4 of 20. None of those tests had a compound wire or SiO2. An added guest in a conducting compound has many forms. Too few measurements could be compared to pass or fail our segregation energies at interfaces. Against the only one, a loosely measured enthalpy at Al's interface with Al₂O₃, r²SCAN bound the guest too weakly, by 57% of the measured size."}], "members": [{"member": "coincidence interface of Pnma NiSi(010) with two sheets of graphene", "r²SCAN+rVV10": -1.88, "rev-vdW-DF2": -1.76, "RPBE+D4": -1.71}, {"member": "coincidence interface of Pnma NiSi(010) with Ta-terminated WC-type TaN(0001)", "r²SCAN": -2.16, "PBEsol": -2.14, "RPBE": -2.02}]}]}